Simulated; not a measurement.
{"formula": "Mg2InPN4", "space_group": "Pmn2_1", "property": "point defect", "of": {"defect": "Fe on Mg's site"}, "method": {"name": "HSE06 supercell at one k-point, with the atoms held where r²SCAN left them after a search in PBEsol, and corrected for its size", "program": "VASP 6.6.1, with our DFT code for the band gap and the permittivities, and pydefect 0.10.1 for the correction", "known_error": "Twelve levels of V to Ni in five semiconductors, none an oxide or halide, lay 0.2 eV too near the valence band on average and up to 0.75."}, "notes": ["Charges from +4 to −2 were calculated, in a supercell of 64 atoms whose images lie 10.0 Å apart. There, at one mean-value k-point, away from Γ, VASP relaxed 36 defect structures with PBEsol, and then, with r²SCAN, the best at each charge that the defect held. A relaxation stops, often at its first step in the second functional, once it is predicted to gain under 4 meV more in the first or 8 meV in the second, and that gain is counted. One that runs out of steps may have up to 50 meV left. The size correction (after Kumagai and Oba) uses a static permittivity of 7.8 to 9.9 by axis.", "VASP then ran HSE06 on four of the defect's structures and on the perfect cell, with the atoms held. Those are the states that were stable in r²SCAN or might become so, with any other spin that lay lowest in PBEsol but that neither of the two could hold, and the hybrid hasn't tested any other charge. The valence-band top is the perfect cell's highest level, moved by r²SCAN's step from its k-point to the true top, and the gap of 3.2 eV is HSE06's by our DFT code.", "Where Fe has a partly filled d or f shell, its levels are less sure, since its structures and spins come from semilocal functionals, and a hybrid too can misplace such a shell.", "An electron that might trap itself beside it wasn't sought. Only the nearest neighbours are listed, so longer bonds may be left out.", "The remaining notes are on the crystal's structure and ground state.", "The gap in r²SCAN is typically 20 to 30% too narrow, by our tests."], "caution": "Some of these results are doubtful; see the notes after them.", "values": {"host_band_gap_eV": 3.22, "stable_charges": [1, 0], "transition_levels": [{"charges": "+1/0", "above_valence_band_eV": 1.65, "below_conduction_band_eV": 1.57}]}, "structure": {"cell": {"a": 6.433, "b": 5.662, "c": 5.23}, "sites": [["Mg", "4b", 0.2472, 0.169, 0], ["In", "2a", 0, 0.3522, 0.4981], ["P", "2a", 0, 0.676, 0.9925], ["N", "2a", 0, 0.3938, 0.0828], ["N", "2a", 0, 0.6898, 0.6775], ["N", "4b", 0.2078, 0.8188, 0.1046]], "relaxed_in": "r²SCAN", "starting_structure": "a calculated one from the Alexandria database"}, "ground_state": {"method": "r²SCAN", "program": "our DFT code", "energy_above_hull_meV_per_atom": 8, "magnetic_order": "none"}, "notes_on_the_results": {"notes": ["As the Fermi level rises through the gap, the defect's charge goes from +1 to 0. (+1/0) lies 1.65 eV above the valence-band top and 1.57 eV below the conduction-band bottom. No negative state was found to be stable in the gap.", "Counting from the valence-band top, the study from r²SCAN's energies, in the same gap, has (+1/0) at 2.05 eV.", "At a charge of 0, with four unpaired electrons and 95% of the atoms' spin on one Fe, it has 4 N at 2.03 to 2.09 Å, where Mg had 4 N at 2.04 to 2.09 Å. At a charge of +1, with five unpaired electrons and 87% of the atoms' spin on one Fe, it has 4 N at 1.96 to 2.01 Å, where Mg had 4 N at 2.04 to 2.09 Å.", "In HSE06 some of the charge is in a band at a charge of −2, so that state is left out.", "HSE06 often makes so wide a gap too narrow, by a few tenths of an eV or, in the widest, by over 2 eV, so levels may lie further from one edge or both than is given, and one just inside the true gap may be missed."]}, "run_times": {"this_property": ["Our DFT code, r²SCAN single point (16 atoms, 48 k-points): 7 s on 4 vCPUs (Intel Xeon 6975P-C).", "Our DFT code, HSE06 single point with band energies (16 atoms, 54 k-points, bands at 2 k-points): 54 s on 16 vCPUs (AMD EPYC).", "Our DFT code, r²SCAN single point with band energies (16 atoms, 108 k-points, bands at 4 k-points): 18 s on 4 vCPUs (AMD EPYC).", "Our DFT code, r²SCAN DFPT Γ-point phonons, permittivity and Born charges with their ground state (16 atoms, 96 k-points, further k-points of its own for the field's response): 52 s on 16 vCPUs (AMD EPYC).", "pydefect, finite-size charge corrections, 44 runs: 2 to 4 s each on 4 vCPUs, summing to 98 s.", "Its runs, timed or not, include those on the perfect crystal, and the semilocal search for the defect's structures."]}}